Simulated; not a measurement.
{"formula": "TlUSe3", "space_group": "C2/m", "property": "magnetic ground state among collinear orders", "method": {"name": "r²SCAN+rVV10", "program": "dft", "known_error": "On compounds of Ce, Yb and the actinides in our tests, it told rightly whether a magnet has a net moment or is an antiferromagnet in 29 of 41, and gave moments to 30 of 43 that have no magnetic order. Its competing phases and elements may have used any of our builds. Put on one zero, their energies agreed within 0.13 meV per atom in nine of ten, but about one magnetic run in fifty ended in another state."}, "notes": ["The moments are spins alone, and a site's is that within a sphere whose radius is about 0.4 of its atom's shortest bond.", "A label such as Se2 counts that element's sites, in the structure's order.", "The values with spin–orbit coupling rest on a further run, with no atom moved and the spins started along c. All the others leave it out. A small change in an actinide's spin doesn't show that the coupling matters little.", "A partly filled 5f shell has several states in r²SCAN, and a calculation can end in one that is up to 0.1 eV per atom above the lowest, with another gap and another ranking of the magnetic orders.", "The moments on uranium are the spins alone, without the orbital moment, which opposes the spin and is usually as large or larger. The real moments on uranium, and their order, may be quite different, or they may vanish.", "r²SCAN puts the filled 5f levels of uranium too high and the empty ones too low, so the real gap may be much wider than r²SCAN's.", "The ground state's band edges weren't searched for again with spin–orbit coupling, so its gap with that may be too wide. The ground state's two gaps alone don't show whether spin–orbit coupling has inverted the bands.", "With spin–orbit coupling a gap in r²SCAN+rVV10 is usually too narrow, unless the bands are inverted, so it needn't be nearer the real one than the gap without."], "caution": "Some of these results are doubtful; see the notes after them.", "structure": {"cell": {"a": 13.067, "b": 5.562, "c": 8.733, "beta": 102.12}, "sites": [["Tl", "4i", 0.1117, 0, 0.4134], ["U", "4i", 0.3684, 0, 0.0935], ["Se", "4i", 0.1553, 0, 0.9379], ["Se", "4i", 0.3385, 0, 0.3796], ["Se", "4i", 0.4205, 0, 0.8049]], "relaxed_in": "r²SCAN+rVV10", "starting_structure": "a calculated one from the Alexandria database"}, "values": {"magnetic_order": "antiferromagnetic", "kind_of_order_is_decided_in_this_method": true, "net_moment_μB_per_formula_unit": 0.0, "site_moments_μB": {"U": [1.33, -1.33], "Se2": [0.08, -0.08]}, "with_spin_orbit": {"sizes_of_spin_moments_μB": {"U": 1.18}}, "without_it_on_the_same_k_points": {"sizes_of_spin_moments_μB": {"U": 1.33}}, "list_of_orders": [{"order": "the ground state's order (spins opposed in all of the U–U pairs at 4.11 Å, all at 4.22 Å, none at 5.56 Å and none at 7.21 Å)", "energy_meV_per_magnetic_atom": -11.6}, {"order": "spins opposed in all of the U–U pairs at 4.11 Å, all at 4.22 Å, none at 5.56 Å and all at 7.21 Å", "energy_meV_per_magnetic_atom": -11.3}, {"order": "spins opposed in all of the U–U pairs at 4.11 Å, half at 4.22 Å, all at 5.56 Å and all at 7.21 Å", "energy_meV_per_magnetic_atom": -10.7}, {"order": "spins opposed in all of the U–U pairs at 4.11 Å, half at 4.22 Å, all at 5.56 Å and none at 7.21 Å", "energy_meV_per_magnetic_atom": -10.6}, {"order": "parallel spins", "energy_meV_per_magnetic_atom": 0}]}, "ground_state": {"method": "r²SCAN+rVV10", "program": "dft", "energy_above_hull_meV_per_atom": 121}, "notes_on_the_results": {"notes": ["By their coarse meshes of k-points, the list's energies can be several meV off.", "Spins are opposed in all of the U–U pairs at 4.10 Å and in all at 4.23 Å. The spins form (001) layers 1.6 to 6.9 Å apart, two up and two down. The pairs that Se bridges at over 140° are U–Se–U at 5.56 Å (165°), all parallel.", "This is the lowest state found from 13 collinear starts. The list's distances and energies, per U, are from rougher runs with fewer k-points, on the structure relaxed from parallel spins. With the two compared states relaxed and with the full k-points, this state lies 11.7 meV per U below parallel spins. The list leaves out further states, from −8.7 up."]}}